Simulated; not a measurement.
{"formula": "HfO2", "crystal": "monoclinic HfO2", "space_group": "P2_1/c", "property": "how much a point defect lowers the lattice thermal conductivity", "of": {"defect": "H on O's site", "site": "4e (0.4295, 0.1655, 0.6568)", "charge": -1, "unpaired_electrons": 0, "guest's_distance_from_that_site_in_r²SCAN_Å": 0.5, "masses_amu": {"H": 1.0, "O": 16.0}, "1e20_per_cm3_as_percent_of_the_atoms": 0.11}, "series": ["Defects on O's site in monoclinic HfO2, at a charge of −1, as scatterers of heat", "H on O's site in monoclinic HfO2, at each charge, as a scatterer of heat", "H on O's site in different crystals, at a charge of −1, as a scatterer of heat"], "method": {"programs": "VASP 6.6.1 for the forces, phono3py 4.13 for three-phonon scattering and the Boltzmann equation, FourPhonon 1.3 for four-phonon scattering, and our own scripts for the sum over the three lowest branches, isotope scattering (by Tamura's formula), relaxations, force constants and T-matrix", "steps": ["The defect's spin and starting structure were taken from a separate search of ours in VASP, among several structures.", "It was relaxed in r²SCAN in supercells of 72 and 144 sites, and from r²SCAN's structure in HSE06 and in PBEsol in 72, each at that method's own lattice constants, in a uniform background charge. Its distances and stretching constants are given for the large supercell in r²SCAN, and for the small one in the other two.", "In each of those, force constants were calculated for the guest and its first neighbours, and for any far-moved or spin-bearing atoms and their neighbours, by moves of ±0.02 Å, with symmetry used for equivalent atoms. In r²SCAN's small supercell that was done for the nearest 14 atoms, out to about the second neighbours, and every method takes the outer ones' part from there. HSE06 and PBEsol take the change from the small supercell to the large one from r²SCAN. Further out, to about 9 Å, the change in the force constants comes from the defect's strain and the pure crystal's third-order constants.", "Each phonon's rate of scattering is the T-matrix's, which holds to all orders for one defect in an endless crystal (after Mingo and others, 2010). It's averaged over the defect's orientations, multiplied by the concentration, and added to the phonon's other rates. A rate that is given for a frequency is a weighted mean over the phonons within about 12% of it, each scaled to it as the fourth power (or within about 20% and as the square, for the pure crystal's). So near a sharp resonance it can be far from the rate at that very frequency. Mass and bonds interfere, so their separate parts don't add up to the whole. A resonance here is a frequency at which one scattering channel's phase shift rises through an odd multiple of π/2, where that channel scatters as strongly as it can. It may be sharp or very broad, and is counted only if the shift goes on by at least 0.1π before it falls back. The shifts are found with the crystal's spectrum smoothed over about 0.2% of its highest frequency, so a resonance that needs a sharper feature of that spectrum, such as a flat band's edge, isn't counted. In 200 tests on coarser grids of frequencies and wavevectors, 96% gave the same result within 3%. In the others the lowest resonance moved by up to 60%, or was found on only one grid.", "The pure crystal was relaxed in each method, at 0 K and with no thermal expansion. HSE06's was relaxed in r²SCAN with the hybrid's change in the forces and stress added, as found in a supercell of 72 atoms.", "Its harmonic force constants come from moving each atom by ±0.02 Å, in r²SCAN in a supercell of 144 atoms. HSE06's and PBEsol's are those, plus the method's own difference from r²SCAN in 72 atoms. Each supercell has one k-point, away from Γ, and a cutoff of 420 eV. The dipoles' long-range part has VASP's Born charges in PBEsol, and the electronic permittivity in r²SCAN from our DFT code. It's multiplied by 1.03 in HSE06 and 0.92 in PBEsol, as fitted to their distant force constants.", "Its third- and fourth-order constants were fitted to the forces in small, randomly shaken supercells, in r²SCAN and in PBEsol. HSE06 has no fit of its own. It takes r²SCAN's, with the third order multiplied by 1.02, the ratio of the two methods' cubic forces in one shaken supercell.", "The conductivity is the lattice's alone, with three-phonon, four-phonon and natural isotope scattering, and is a mean over directions unless one is named. Relaxation times were summed over a mesh of 2,197 wavevectors, except in the three lowest branches, which our own script summed over 6,000 distinct ones that crowd towards Γ. There the three- and four-phonon rates are interpolated, with the three-phonon ones near Γ calculated on meshes two and four times as fine. For longer waves than were calculated, both are taken to fall as the square of the frequency. What the full solution of the Boltzmann equation adds to the relaxation times' result was taken from a mesh of 125 wavevectors, and the tunnelling between branches was added."], "known_error": "This method missed our pass mark against measurements at 300 K. For 11 impurities that give few free carriers, r²SCAN's added thermal resistivity is typically off by a factor of 1.6, either way, where the mark was 1.5. The worst three are off by 2.5 to 3, and the conductivity itself typically by 22%. Of 21 pairs of their samples that differ clearly, 15 are in the right order. A twelfth impurity gave no result. No oxide is in that check. It's much worse for dopants that give free carriers. For five in Si, 3C-SiC and GaN, the measured added resistivity is typically four times r²SCAN's, and can be far more, probably because the carriers' own scattering is left out. So these values aren't those of a crystal with that many free carriers. The change in the force constants is cut off beyond the nearest atoms, in every method alike. Against r²SCAN's own forces for a frozen sound wave, on ten dopants, that put the bonds' part of the scattering off by about 10% in the middle of the acoustic band, and by a typical factor of 1.5 (2.7 at worst) at the lowest frequencies tested, either way. Against published calculations of 12 defects, r²SCAN's added resistivity is within 40% for nine. For three shallow dopants it's about two to four times smaller than theirs, which we haven't explained."}, "results": {"r²SCAN": {"mean_conductivity_at_300_K_without_free_carriers_W_per_m_K": {"pure": 13.1, "1e17 per cm³": 13.1, "1e18 per cm³": 13.0, "1e19 per cm³": 12.6, "1e20 per cm³": 10.1, "1e21 per cm³": 5.34}, "defects_per_cm3_that_lower_it_by": {"a tenth": 3.1e+19, "half": 5.4e+20}, "with_1e20_defects_per_cm3": {"fall_at_300_K_percent": 23, "added_thermal_resistivity_at_300_K_m_K_per_kW": 23, "conductivity_at_300_K_with_part_of_the_scattering_W_per_m_K": {"the change of mass alone": 13.0, "the change of the bonds alone": 9.93}, "other_conductivities_W_per_m_K": {"along a, at 300 K": {"pure": 13.1, "with_defects": 10.1}, "along b, at 300 K": {"pure": 14.9, "with_defects": 11.2}, "across a and b, at 300 K": {"pure": 11.2, "with_defects": 8.85}, "at 200 K": {"pure": 21.7, "with_defects": 14.4}, "at 400 K": {"pure": 9.51, "with_defects": 7.86}, "at 600 K": {"pure": 6.32, "with_defects": 5.6}, "with boundaries that limit free paths to 20 nm, at 300 K": {"pure": 5.41, "with_defects": 4.57}, "with boundaries that limit free paths to 100 nm, at 300 K": {"pure": 8.42, "with_defects": 6.51}, "with boundaries that limit free paths to 1000 nm, at 300 K": {"pure": 11.4, "with_defects": 8.54}}, "below_which_half_of_the_heat_is_carried_by_relaxation_times_at_300_K": {"frequency_THz": {"pure": 2.3}, "free_path_nm": {"pure": 41}}, "mean_scattering_rates_of_phonons_at_300_K_per_ns": {"1.5 THz": {"by_the_defects": 9.5, "by_their_mass_alone": 0.0082, "by_their_bonds_alone": 13, "in_the_pure_crystal": 40}, "2 THz": {"by_the_defects": 60, "by_their_mass_alone": 0.023, "by_their_bonds_alone": 88, "in_the_pure_crystal": 61}, "3 THz": {"by_the_defects": 85, "by_their_mass_alone": 0.11, "by_their_bonds_alone": 76, "in_the_pure_crystal": 120}, "4 THz": {"by_the_defects": 71, "by_their_mass_alone": 0.52, "by_their_bonds_alone": 68, "in_the_pure_crystal": 180}, "6 THz": {"by_the_defects": 74, "by_their_mass_alone": 6.9, "by_their_bonds_alone": 83, "in_the_pure_crystal": 330}, "8 THz": {"by_the_defects": 89, "by_their_mass_alone": 27, "by_their_bonds_alone": 100, "in_the_pure_crystal": 670}}}, "lowest_resonance": {"frequency_THz": 2.3}, "the_guest's_neighbours": [{"to": "1 Hf", "distance_Å": 2.02, "stretching_constant_eV_per_Å2": 2.6}, {"to": "1 Hf", "distance_Å": 2.12, "stretching_constant_eV_per_Å2": 1.4}, {"to": "1 Hf", "distance_Å": 2.13, "stretching_constant_eV_per_Å2": 0.6}, {"to": "1 O", "distance_Å": 2.45, "stretching_constant_eV_per_Å2": 1.7}, {"to": "1 O", "distance_Å": 2.51, "stretching_constant_eV_per_Å2": 1.2}, {"to": "1 O", "distance_Å": 2.55, "stretching_constant_eV_per_Å2": 1.4}, {"to": "1 O", "distance_Å": 2.62, "stretching_constant_eV_per_Å2": 0.7}], "O's_neighbours_in_the_pure_crystal": [{"to": "1 Hf", "distance_Å": 2.03, "stretching_constant_eV_per_Å2": 7.6}, {"to": "1 Hf", "distance_Å": 2.04, "stretching_constant_eV_per_Å2": 6.7}, {"to": "1 Hf", "distance_Å": 2.13, "stretching_constant_eV_per_Å2": 3.9}, {"to": "1 O", "distance_Å": 2.52, "stretching_constant_eV_per_Å2": 4.9}, {"to": "1 O", "distance_Å": 2.56, "stretching_constant_eV_per_Å2": 4.6}], "principal_stiffnesses_against_moving_that_atom_alone_eV_per_Å2": {"H": [1.8, 4.4, 7.3], "O in the pure crystal": [5.1, 15.2, 26.8]}}, "HSE06": {"mean_conductivity_at_300_K_without_free_carriers_W_per_m_K": {"pure": 13.0, "1e17 per cm³": 13.0, "1e18 per cm³": 13.0, "1e19 per cm³": 12.5, "1e20 per cm³": 9.83, "1e21 per cm³": 5.19}, "defects_per_cm3_that_lower_it_by": {"a tenth": 2.7e+19, "half": 5e+20}, "with_1e20_defects_per_cm3": {"fall_at_300_K_percent": 25, "added_thermal_resistivity_at_300_K_m_K_per_kW": 25, "conductivity_at_300_K_with_part_of_the_scattering_W_per_m_K": {"the change of mass alone": 13.0, "the change of the bonds alone": 9.71}, "other_conductivities_W_per_m_K": {"along a, at 300 K": {"pure": 13.2, "with_defects": 9.96}, "along b, at 300 K": {"pure": 14.6, "with_defects": 10.7}, "across a and b, at 300 K": {"pure": 11.4, "with_defects": 8.8}, "at 200 K": {"pure": 21.7, "with_defects": 14.0}, "at 400 K": {"pure": 9.49, "with_defects": 7.71}, "at 600 K": {"pure": 6.31, "with_defects": 5.53}, "with boundaries that limit free paths to 20 nm, at 300 K": {"pure": 5.4, "with_defects": 4.52}, "with boundaries that limit free paths to 100 nm, at 300 K": {"pure": 8.4, "with_defects": 6.37}, "with boundaries that limit free paths to 1000 nm, at 300 K": {"pure": 11.3, "with_defects": 8.33}}, "below_which_half_of_the_heat_is_carried_by_relaxation_times_at_300_K": {"frequency_THz": {"pure": 2.3}, "free_path_nm": {"pure": 41}}, "mean_scattering_rates_of_phonons_at_300_K_per_ns": {"1.5 THz": {"by_the_defects": 11, "by_their_mass_alone": 0.0078, "by_their_bonds_alone": 17, "in_the_pure_crystal": 40}, "2 THz": {"by_the_defects": 77, "by_their_mass_alone": 0.022, "by_their_bonds_alone": 100, "in_the_pure_crystal": 61}, "3 THz": {"by_the_defects": 87, "by_their_mass_alone": 0.098, "by_their_bonds_alone": 79, "in_the_pure_crystal": 120}, "4 THz": {"by_the_defects": 74, "by_their_mass_alone": 0.49, "by_their_bonds_alone": 73, "in_the_pure_crystal": 190}, "6 THz": {"by_the_defects": 75, "by_their_mass_alone": 6.7, "by_their_bonds_alone": 84, "in_the_pure_crystal": 330}, "8 THz": {"by_the_defects": 92, "by_their_mass_alone": 24, "by_their_bonds_alone": 100, "in_the_pure_crystal": 670}}}, "lowest_resonance": {"frequency_THz": 2.2}, "the_guest's_neighbours": [{"to": "1 Hf", "distance_Å": 2.0, "stretching_constant_eV_per_Å2": 3.1}, {"to": "1 Hf", "stretching_constant_eV_per_Å2": 0.7}, {"to": "1 Hf", "distance_Å": 2.18, "stretching_constant_eV_per_Å2": 0.5}, {"to": "1 O", "distance_Å": 2.42, "stretching_constant_eV_per_Å2": 1.7}, {"to": "1 O", "distance_Å": 2.51, "stretching_constant_eV_per_Å2": 1.2}, {"to": "1 O", "distance_Å": 2.52, "stretching_constant_eV_per_Å2": 1.4}, {"to": "1 O", "distance_Å": 2.63, "stretching_constant_eV_per_Å2": 0.7}], "O's_neighbours_in_the_pure_crystal": [{"to": "1 Hf", "distance_Å": 2.03, "stretching_constant_eV_per_Å2": 7.2}, {"to": "1 Hf", "distance_Å": 2.04, "stretching_constant_eV_per_Å2": 6.5}, {"to": "1 Hf", "distance_Å": 2.12, "stretching_constant_eV_per_Å2": 4.1}, {"to": "1 O", "distance_Å": 2.52, "stretching_constant_eV_per_Å2": 5.0}, {"to": "1 O", "distance_Å": 2.55, "stretching_constant_eV_per_Å2": 5.0}], "principal_stiffnesses_against_moving_that_atom_alone_eV_per_Å2": {"H": [1.8, 4.4, 7.4], "O in the pure crystal": [5.2, 15.7, 27.0]}}, "PBEsol": {"mean_conductivity_at_300_K_without_free_carriers_W_per_m_K": {"pure": 13.2, "1e17 per cm³": 13.2, "1e18 per cm³": 13.2, "1e19 per cm³": 12.7, "1e20 per cm³": 10.2, "1e21 per cm³": 5.43}, "defects_per_cm3_that_lower_it_by": {"a tenth": 3.2e+19, "half": 5.6e+20}, "with_1e20_defects_per_cm3": {"fall_at_300_K_percent": 22, "added_thermal_resistivity_at_300_K_m_K_per_kW": 22, "conductivity_at_300_K_with_part_of_the_scattering_W_per_m_K": {"the change of mass alone": 13.2, "the change of the bonds alone": 10.1}, "other_conductivities_W_per_m_K": {"along a, at 300 K": {"pure": 13.0, "with_defects": 10.2}, "along b, at 300 K": {"pure": 15.4, "with_defects": 11.6}, "across a and b, at 300 K": {"pure": 11.3, "with_defects": 8.91}, "at 200 K": {"pure": 22.2, "with_defects": 14.9}, "at 400 K": {"pure": 9.56, "with_defects": 7.95}, "at 600 K": {"pure": 6.33, "with_defects": 5.64}, "with boundaries that limit free paths to 20 nm, at 300 K": {"pure": 5.37, "with_defects": 4.55}, "with boundaries that limit free paths to 100 nm, at 300 K": {"pure": 8.44, "with_defects": 6.56}, "with boundaries that limit free paths to 1000 nm, at 300 K": {"pure": 11.4, "with_defects": 8.66}}, "below_which_half_of_the_heat_is_carried_by_relaxation_times_at_300_K": {"frequency_THz": {"pure": 2.3}, "free_path_nm": {"pure": 42}}, "mean_scattering_rates_of_phonons_at_300_K_per_ns": {"1.5 THz": {"by_the_defects": 9.4, "by_their_mass_alone": 0.0086, "by_their_bonds_alone": 12, "in_the_pure_crystal": 40}, "2 THz": {"by_the_defects": 54, "by_their_mass_alone": 0.025, "by_their_bonds_alone": 81, "in_the_pure_crystal": 60}, "3 THz": {"by_the_defects": 75, "by_their_mass_alone": 0.12, "by_their_bonds_alone": 65, "in_the_pure_crystal": 120}, "4 THz": {"by_the_defects": 70, "by_their_mass_alone": 0.61, "by_their_bonds_alone": 67, "in_the_pure_crystal": 180}, "6 THz": {"by_the_defects": 73, "by_their_mass_alone": 7.4, "by_their_bonds_alone": 76, "in_the_pure_crystal": 320}, "8 THz": {"by_the_defects": 84, "by_their_mass_alone": 31, "by_their_bonds_alone": 100, "in_the_pure_crystal": 670}}}, "lowest_resonance": {"frequency_THz": 2.3}, "the_guest's_neighbours": [{"to": "1 Hf", "distance_Å": 2.03, "stretching_constant_eV_per_Å2": 2.6}, {"to": "1 Hf"}, {"to": "1 Hf", "distance_Å": 2.12, "stretching_constant_eV_per_Å2": 0.9}, {"to": "1 O", "distance_Å": 2.47, "stretching_constant_eV_per_Å2": 1.3}, {"to": "1 O", "distance_Å": 2.48, "stretching_constant_eV_per_Å2": 1.3}, {"to": "1 O", "distance_Å": 2.55, "stretching_constant_eV_per_Å2": 1.2}, {"to": "1 O", "distance_Å": 2.6, "stretching_constant_eV_per_Å2": 0.7}], "O's_neighbours_in_the_pure_crystal": [{"to": "1 Hf", "distance_Å": 2.03, "stretching_constant_eV_per_Å2": 7.2}, {"to": "1 Hf", "distance_Å": 2.04, "stretching_constant_eV_per_Å2": 6.7}, {"to": "1 Hf", "distance_Å": 2.12, "stretching_constant_eV_per_Å2": 4.1}, {"to": "1 O", "distance_Å": 2.52, "stretching_constant_eV_per_Å2": 4.6}, {"to": "1 O", "distance_Å": 2.56, "stretching_constant_eV_per_Å2": 4.5}], "principal_stiffnesses_against_moving_that_atom_alone_eV_per_Å2": {"H": [1.5, 4.6, 7.4], "O in the pure crystal": [4.8, 14.6, 26.2]}}}, "structure": {"host": {"cell_in_Å": {"r²SCAN": {"a": 5.09, "b": 5.158, "c": 5.266, "β": 99.473}, "HSE06": {"a": 5.091, "b": 5.147, "c": 5.263, "β": 99.523}, "PBEsol": {"a": 5.075, "b": 5.156, "c": 5.243, "β": 99.625}}, "sites_in_r²SCAN": [["Hf", "4e", 0.2237, 0.0417, 0.2922], ["O", "4e", 0.0523, 0.7422, 0.5209], ["O", "4e", 0.4295, 0.1655, 0.6568]], "starting_structure": "a measured one from the Crystallography Open Database"}, "the_guest's_place_in_r²SCAN_as_fractions_of_the_cell": [0.467, 0.233, 0.606], "nearby_atoms_in_r²SCAN_in_Å_from_the_guest_with_x_along_a_and_y_in_the_plane_of_a_and_b": [["H", 0.0, 0.0, 0.0], ["Hf", -1.4, 1.07, 0.98], ["Hf", 1.47, -1.42, 0.54], ["Hf", -0.99, -0.99, -1.61], ["O", 0.22, 0.49, -2.39], ["O", 0.72, -2.02, -1.3], ["O", 0.35, 2.2, 1.23], ["O", -2.53, 0.13, -0.68], ["O", 2.56, 0.13, -0.66], ["O", 2.1, 0.05, 1.93], ["O", -0.65, 0.55, 2.87], ["O", 0.32, -2.95, 1.23], ["Hf", 1.91, 1.59, -2.08], ["O", -2.03, -2.61, -0.48], ["O", -2.05, 2.62, -0.45], ["O", 0.75, 3.1, -1.37]]}, "notes": {"on all the methods": ["These values are for this defect alone, spread at random, with no clusters or precipitates. The higher concentrations may be far more than the crystal can dissolve.", "A charged defect comes with free carriers or with other defects that balance its charge, and their own scattering is left out, as is any heat that carriers conduct. For a shallow dopant, the free carriers can scatter more than the dopant does.", "The charge's pull on the ions is included only within the supercell. In 16 tests in r²SCAN, carrying it on to 11 Å by Coulomb's law typically raised the added resistivity by about 10% (from −4 to +21%), so it's probably a little low here, unless other charges screen that pull. The rates at the lowest frequencies typically rose by half, and at most nearly threefold, while some others fell. In 56 more tests it moved the lowest resonance by over 10% in about a tenth, and at most by a factor of two.", "In r²SCAN the guest has moved 0.5 Å off the site of the O that it replaces, so it isn't a plain substitution.", "Spin–orbit coupling is left out.", "In r²SCAN, the added resistivity at 1e20 per cm³ changes by 0.81% without the finest mesh of wavevectors, by relaxation times, and by 20% if the second neighbours' own force constants come from the strain alone. So the change in the bonds reaches far, and some of it probably lies beyond the atoms that were moved.", "One of the pure crystal's shear moduli can be found from its long waves in two ways, which elasticity requires to agree. As speeds of sound, they differ by 9% in r²SCAN, probably from errors in the supercell's most distant force constants. ", "The fit of r²SCAN's third-order constants leaves 9.4% of the cubic forces unexplained, against 3 to 6% in most of our crystals, so the pure crystal's scattering is less sure.", "The pure crystal's own force constants and scattering rates were calculated once beforehand, in 731 core-hours, which the runs below leave out.", "VASP prints its BRMIX warning once in a charged cell's first, rough run, since that starts from neutral atoms' density. That one is harmless."], "on HSE06": ["The guest is held so loosely that it would move by 0.20 Å (root mean square) along its softest direction at 300 K, against 0.09 Å in the pure crystal. Harmonic force constants describe that poorly, so these values are rough."], "on PBEsol": ["The guest is held so loosely that it would move by 0.19 Å (root mean square) along its softest direction at 300 K, against 0.10 Å in the pure crystal. Harmonic force constants describe that poorly, so these values are rough."]}, "run_times": ["r²SCAN relaxation in VASP (72 atoms): 755 s on 16 vCPUs (AMD EPYC).", "r²SCAN force constants in VASP, 3 runs (72 atoms): 2,002 to 2,527 s each on 16 vCPUs (AMD EPYC, Intel Xeon).", "the change in the force constants, and the supercell's stability, 4 runs: 2 to 3 s each on 4 vCPUs (AMD EPYC, Intel Xeon).", "r²SCAN relaxation in VASP (144 atoms): 1,381 s on 32 vCPUs (AMD EPYC).", "r²SCAN force constants in VASP, 3 runs (144 atoms): 1,860 to 3,806 s each on 32 vCPUs (AMD EPYC, Intel Xeon).", "the T-matrix, and the Boltzmann equation in phono3py, 3 runs: 199 to 220 s each on 16 vCPUs (AMD EPYC, Intel Xeon).", "the scattering's phase shifts, for any resonances, 3 runs: 62 to 80 s each on 16 vCPUs (AMD EPYC, Intel Xeon).", "HSE06 relaxation in VASP, 2 runs (72 atoms): 1,110 to 1,829 s each on 16 vCPUs (AMD EPYC).", "HSE06 force constants in VASP, 6 runs (72 atoms): 1,859 to 2,444 s each on 16 vCPUs (AMD EPYC, Intel Xeon).", "PBEsol relaxation in VASP (72 atoms): 292 s on 16 vCPUs (AMD EPYC).", "PBEsol force constants in VASP (72 atoms): 1,253 s on 16 vCPUs (AMD EPYC)."]}